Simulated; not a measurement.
{"formula": "AuAlS2", "space_group": "Cc", "property": "Bader charges", "method": {"name": "r²SCAN, with Bader's analysis of the density", "program": "our DFT code", "known_error": "In our tests on over 100 crystals, our DFT code's and VASP's mean charges of an element differed by 0.01 e in the median, and by about 0.3 e at most, in perchlorates, where our DFT code's match a calculation with all the electrons."}, "notes": ["A Bader charge is not an oxidation state: in a salt it's usually smaller, and in an alloy it also counts how the atoms share the space.", "Our own script averages the atoms' charges, and gives any maximum of the density on a bond between two like atoms of a non-metal or metalloid to those atoms.", "The values leave out spin–orbit coupling.", "The remaining notes are on the crystal's structure and ground state.", "The gap in r²SCAN is typically 20 to 30% too narrow, by our tests.", "With spin–orbit coupling a gap in r²SCAN is usually too narrow, so it needn't be nearer the real one than the gap without."], "values": {"mean_charges_e": {"Au": 0.12, "Al": 2.34, "S": -1.23}, "mean_basin_volumes_Å3": {"Au": 24.4, "Al": 5.2, "S": 28.8}}, "structure": {"cell": {"a": 8.573, "b": 8.723, "c": 6.221, "beta": 131.4}, "sites": [["Au", "4a", 0, 0.0078, 0], ["Al", "4a", 0.0993, 0.3806, 0.4809], ["S", "4a", 0.1665, 0.3824, 0.1833], ["S", "4a", 0.265, 0.171, 0.7728]], "relaxed_in": "r²SCAN", "starting_structure": "a calculated one from the Alexandria database"}, "ground_state": {"method": "r²SCAN", "program": "our DFT code", "energy_above_hull_meV_per_atom": 70, "magnetic_order": "none"}, "notes_on_the_results": {"notes": ["The remaining notes are on the crystal's structure and ground state.", "The crystal lies 70 meV per atom above another structure of this formula, one from OQMD in space group R-3m."]}, "run_times": {"this_property": ["Our DFT code, r²SCAN single point with Bader charges (8 atoms, 6×6×6 k-mesh): 47 s on 4 vCPUs (Intel Xeon)."]}}